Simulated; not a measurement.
{"formula": "NbFeSb", "space_group": "F-43m", "property": "doping limits", "method": {"name": "r²SCAN supercells of the charged native defects, at one k-point, corrected for their size, and set against HSE06's band edges", "program": "VASP 6.6.1, with our DFT code for the band edges and the permittivity, and pydefect 0.10.1 for the correction", "known_error": "Where two crystals' limits differed by 0.75 eV or more, the one with the lower value had reached the higher measured carrier density in 26 of 26 p-type pairs, mostly against three oxides, and 36 of 47 n-type ones, and in wide gaps the limits can be too hopeful by 0.7 eV or more."}, "notes": ["A limit is the Fermi level at which the first of these native defects costs nothing, and says nothing of whether a dopant dissolves or is shallow."], "caution": "The crystal's structure or ground state is in some doubt; see the notes after the results.", "structure": {"cell": {"a": 5.925}, "sites": [["Nb", "4a", 0, 0, 0], ["Fe", "4c", 0.25, 0.25, 0.25], ["Sb", "4b", 0.5, 0.5, 0.5]], "relaxed_in": "r²SCAN", "starting_structure": "a calculated one from the Materials Project"}, "values": {"host_band_gap_eV": 1.26, "p_type_limit_above_valence_band_eV": 0.01, "n_type_limit_below_conduction_band_eV": -0.15, "growth_for_these_limits": "the best for each doping"}, "ground_state": {"method": "r²SCAN", "program": "our DFT code", "energy_above_hull_meV_per_atom": 0, "magnetic_order": "none"}, "notes_on_the_results": {"notes": ["The limits are from vacancies of Nb, Fe and Sb; interstitial Nb, Fe and Sb; the antisites Nb on Fe, Nb on Sb, Fe on Nb, Fe on Sb, Sb on Nb and Sb on Fe. Net charges are in brackets, with any spin. The elements' usual charges are no guide here, so each is taken with its electrons paired at growing charges of both signs, up to one that is too great for it, and beyond 4 only as far as its ions' full charges lead. Unpaired electrons are tried where one of those states has a level for them. A listed state needn't be the defect's stable one anywhere in the gap, and at a high charge may include carriers that the host traps beside it. High spins are tried on an added Fe atom, but seldom on those around a defect. A defect that rebuilds its bonds in a way that wasn't calculated may cost less, which would make a limit too hopeful. The supercell has 48 atoms, and its images lie 10.3 Å apart. There, at one mean-value k-point, away from Γ, VASP relaxed 212 defect structures with PBEsol, and then, with r²SCAN, each defect's best at each charge that it held. A relaxation stops, often at its first step in the second functional, once it is predicted to gain under 4 meV more in the first or 8 meV in the second, and that gain is counted. One that runs out of steps may have up to 50 meV left. The size correction (after Kumagai and Oba) uses a static permittivity of 41.", "Aligned by the mean electrostatic potential, HSE06's valence-band top lies 0.39 eV below r²SCAN's, and its conduction-band bottom 0.14 eV above r²SCAN's, whose gap is 0.73 eV with the supercell's settings. These values leave out spin–orbit coupling, which hardly changes the ground state's gap. HSE06 may make the gap of a non-magnetic compound of Fe far too wide, as it does that of pyrite, FeS₂, by over 1 eV, and the limits then too deep. The chemical potentials are bounded by the crystal's competing phases, calculated in our DFT code with r²SCAN at 0 K. Any lower form of its own formula is ignored.", "p-type limit: 0.01 eV, counted from the valence-band top into the gap. With the Fermi level there, interstitial Fe (5+, spin 3/2) costs nothing. By HSE06's edges that is too near the edge to tell whether p-type doping is hindered. This is in the growth that favours p-type doping most, with chemical potentials, counted from the elements at 0 K, of −0.46 eV for Nb, −0.06 eV for Fe and −0.25 eV for Sb, in equilibrium with solid NbSb₂ from the Materials Project and solid Nb₅Sb₄ from the Materials Project.", "In that growth, with the Fermi level at the valence-band top, the formation energies, in the order in which the donors would pin it, are −0.06 eV for interstitial Fe (5+, spin 3/2), 0.07 eV for the Fe vacancy (3+, spin 1/2), 0.08 eV for the Fe vacancy (2+), 0.34 eV for interstitial Fe (4+, spin 1), 0.35 eV for interstitial Fe (3+, spin 1/2), 0.40 eV for interstitial Fe (2+), 1.10 eV for interstitial Nb (4+, spin 1/2), 1.84 eV for interstitial Nb (5+), 1.25 eV for interstitial Nb (3+, spin 1), 2.23 eV for Fe on Sb (3+), 0.77 eV for Fe on Nb (+, spin 1), 3.32 eV for interstitial Sb (4+, spin 1/2), 3.36 eV for Sb on Fe (4+, spin 3/2), 3.44 eV for Nb on Fe (4+, spin 3/2), 1.89 eV for interstitial Nb (2+, spin 3/2), 1.05 eV for interstitial Fe (+, spin 3/2), 3.36 eV for Fe on Nb (3+), 3.45 eV for Nb on Fe (3+, spin 1), 4.00 eV for interstitial Sb (3+), 4.35 eV for Sb on Fe (3+, spin 1), 2.94 eV for Nb on Sb (2+), 3.56 eV for Nb on Fe (2+, spin 1/2), 2.24 eV for the Nb vacancy (+), 2.45 eV for Fe on Sb (+, spin 1), 2.74 eV for Nb on Sb (+, spin 1/2), 5.56 eV for Sb on Fe (2+, spin 1/2), 3.26 eV for interstitial Nb (+, spin 1), 4.05 eV for Nb on Fe (+), 5.89 eV for the Sb vacancy (+), 6.66 eV for Sb on Fe (+) and 6.84 eV for interstitial Sb (+). Where a defect costs more at a greater charge, by these energies it never takes that charge with the Fermi level in the gap. Interstitial Fe (5+, spin 3/2) has 4 Nb at 2.61 to 2.65 Å, 4 Sb at 2.64 Å and 6 Fe at 2.92 to 2.95 Å.", "n-type limit: −0.15 eV, counted from the conduction-band bottom into the gap, and so inside the band. Only with the Fermi level there would the Nb vacancy (5−) cost nothing. By HSE06's edges that is too near the edge to tell whether n-type doping is hindered. This is in the growth that favours n-type doping most, with chemical potentials, counted from the elements at 0 K, of −0.34 eV for Nb, 0.00 eV for Fe and −0.42 eV for Sb, in equilibrium with elemental Fe and solid Nb₃Sb from the Materials Project.", "In that growth, with the Fermi level at the conduction-band bottom, the formation energies, in the order in which the acceptors would pin it, are 0.73 eV for the Nb vacancy (5−), 0.82 eV for the Nb vacancy (4−, spin 1/2), 0.48 eV for Fe on Nb (2−, spin 5/2), 0.96 eV for the Nb vacancy (3−, spin 1), 1.46 eV for Fe on Sb (4−, spin 3/2), 1.48 eV for Fe on Sb (3−, spin 2), 1.02 eV for the Nb vacancy (2−, spin 3/2), 2.68 eV for Nb on Sb (4−), 1.50 eV for Fe on Sb (2−, spin 5/2), 2.52 eV for Nb on Sb (3−, spin 1/2), 2.91 eV for Fe on Nb (3−), 2.92 eV for Nb on Fe (3−), 4.01 eV for the Sb vacancy (4−, spin 1/2), 1.02 eV for Fe on Nb (−, spin 2), 2.15 eV for Sb on Nb (2−), 2.41 eV for Nb on Sb (2−, spin 1), 4.28 eV for the Sb vacancy (3−), 1.61 eV for the Nb vacancy (−, spin 1), 3.23 eV for interstitial Fe (2−), 3.38 eV for Nb on Fe (2−, spin 1/2), 1.89 eV for Sb on Nb (−, spin 1/2), 4.62 eV for the Sb vacancy (2−, spin 3/2), 2.41 eV for Nb on Sb (−, spin 1/2), 2.50 eV for Fe on Sb (−, spin 2), 4.27 eV for Nb on Fe (−, spin 1), 8.75 eV for Sb on Fe (2−, spin 1/2), 4.75 eV for interstitial Nb (−), 5.06 eV for the Sb vacancy (−, spin 1), 8.46 eV for Sb on Fe (−) and 9.23 eV for interstitial Sb (−). Where a defect costs more at a greater charge, by these energies it never takes that charge with the Fermi level in the gap. Around the Nb vacancy (5−), its 4 nearest Fe (at first 2.57 Å away) move about 0.2 Å outwards, and its 6 nearest Sb (at first 2.96 Å away) move about 0.15 Å inwards.", "The Nb vacancy (3+), the Nb vacancy (2+), the Fe vacancy (4+), the Sb vacancy (3+), the Sb vacancy (2+), Nb on Sb (4+), Nb on Sb (3+), Fe on Nb (2+), Fe on Sb (5+), Fe on Sb (2+), Fe on Sb (4+), Sb on Nb (2+) and Sb on Nb (+) are left out, since each doesn't hold that charge here, and takes electrons from the valence band or from distant atoms. Interstitial Sb (2+), the Fe vacancy (2−), the Fe vacancy (−), interstitial Nb (3−), interstitial Nb (2−), interstitial Fe (4−), interstitial Fe (−), interstitial Fe (3−), interstitial Sb (3−), interstitial Sb (2−), Fe on Nb (4−), Sb on Nb (4−), Sb on Nb (3−) and Sb on Fe (3−) are left out, since each doesn't hold that charge here, and gives electrons to the conduction band or to distant atoms. Whether a defect holds a charge was tested only in PBEsol or r²SCAN, so a state that is left out might be held with the Fermi level between r²SCAN's band edge and HSE06's. Both limits lie beyond r²SCAN's own band edges, so such a state could pin the Fermi level sooner. A hole or an electron in a wide orbital that is made of a band's own states is taken to move with that band's edge from r²SCAN to HSE06. The formation energies above include that change, which is 0.39 eV for the Fe vacancy (3+, spin 1/2), 0.78 eV for the Sb vacancy (+), 0.28 eV for interstitial Nb (+, spin 1), 1.55 eV for interstitial Nb (5+), 0.39 eV for interstitial Nb (4+, spin 1/2), 0.78 eV for interstitial Fe (4+, spin 1), 0.39 eV for interstitial Fe (3+, spin 1/2), 0.78 eV for interstitial Fe (5+, spin 3/2), 0.28 eV for interstitial Sb (+), 0.39 eV for Nb on Fe (3+, spin 1), 0.78 eV for Nb on Fe (4+, spin 3/2), 0.78 eV for Nb on Sb (2+), 0.39 eV for Nb on Sb (+, spin 1/2), 1.55 eV for Fe on Nb (3+), 0.14 eV for Sb on Fe (2+, spin 1/2), 0.85 eV for interstitial Nb (−), 0.28 eV for interstitial Sb (−), 0.39 eV for Nb on Fe (−, spin 1), 0.39 eV for Fe on Sb (−, spin 2), 0.28 eV for Sb on Nb (2−), 0.14 eV for Sb on Nb (−, spin 1/2), 0.28 eV for Sb on Fe (−) and 0.43 eV for Sb on Fe (2−, spin 1/2).", "The remaining notes are on the crystal's structure and ground state.", "Without spin–orbit coupling, a narrow gap in r²SCAN of a compound of Sb, Te, Hg or Tl can be too wide as well as too narrow."]}, "run_times": {"this_property": ["Our DFT code, r²SCAN single point (3 atoms, 6×6×6 k-mesh): 4 s on 4 vCPUs (AMD EPYC).", "Our DFT code, HSE06 single point with band energies (3 atoms, 7×7×7 k-mesh, bands at 4 k-points): 35 s on 16 vCPUs (AMD EPYC).", "Our DFT code, r²SCAN single point with band energies (3 atoms, 7×7×7 k-mesh, bands at 4 k-points): 4 s on 4 vCPUs (AMD EPYC).", "Our DFT code, r²SCAN DFPT Γ-point phonons, permittivity and Born charges with their ground state (3 atoms, 432 k-points, further k-points of its own for the field's response): 15 s on 4 vCPUs (AMD EPYC).", "pydefect, finite-size charge corrections, 316 runs: 1 to 3 s each on 4 vCPUs (AMD EPYC), summing to 11 min.", "Its runs, timed or not, include those on the perfect crystal, and any on an element, but not those behind its hull of competing phases."]}}